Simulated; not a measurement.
{"formula": "LiCeCu2P2", "space_group": "P-3m1", "property": "Bader charges", "method": {"name": "r²SCAN, with Bader's analysis of the density", "program": "our DFT code", "known_error": "In our tests on over 100 crystals, our DFT code's and VASP's mean charges of an element differed by 0.01 e in the median, and by about 0.3 e at most, in perchlorates, where our DFT code's match a calculation with all the electrons."}, "notes": ["A Bader charge is not an oxidation state: in a salt it's usually smaller, and in an alloy it also counts how the atoms share the space.", "Our own script averages the atoms' charges, and gives any maximum of the density on a bond between two like atoms of a non-metal or metalloid to those atoms.", "Electrons between the atoms, as in an electride, count as an atom's unless the density has a maximum there.", "The remaining notes are on the crystal's structure and ground state.", "r²SCAN leaves the 4f electron of trivalent Ce at the Fermi level, which can make an insulator a metal. A partly filled 4f shell has several states in r²SCAN, and a calculation can end in one that is up to 0.1 eV per atom above the lowest.", "r²SCAN can give a metal moments that are too large, or that the real one lacks, and can choose the wrong order."], "caution": "The crystal's structure or ground state is in some doubt; see the notes after the results.", "structure": {"cell": {"a": 4.017, "c": 6.787}, "sites": [["Li", "1a", 0, 0, 0], ["Ce", "1b", 0, 0, 0.5], ["Cu", "2d", "1/3", "2/3", 0.1575], ["P", "2d", "1/3", "2/3", 0.773]], "relaxed_in": "r²SCAN", "starting_structure": "a calculated one from the Materials Project"}, "values": {"mean_charges_e": {"Li": 0.86, "Ce": 1.58, "Cu": 0.05, "P": -1.27}, "mean_basin_volumes_Å3": {"Li": 3.1, "Ce": 20.0, "Cu": 13.9, "P": 22.0}}, "ground_state": {"method": "r²SCAN", "program": "our DFT code", "energy_above_hull_meV_per_atom": 0, "magnetic_order": "ferromagnetic", "kind_of_order_is_decided_in_this_method": false}, "notes_on_the_results": {"notes": ["The remaining notes are on the crystal's structure and ground state.", "The magnetic order is undecided, since the lowest states are too close to rank with confidence."]}, "run_times": {"this_property": ["Our DFT code, r²SCAN single point with Bader charges (6 atoms, 1,152 k-points, spin-polarised): 2.2 min on 4 vCPUs (AMD EPYC)."]}}